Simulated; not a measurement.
{"formula": "Tl4CaCdO8", "space_group": "R3m", "property": "plasma frequency and Fermi velocity", "method": {"name": "r²SCAN", "program": "The DFT code and BoltzTraP2 26.3.1", "known_error": "In our tests on 28 metals, its plasma frequencies missed the measured ones by 13% in the median and were mostly too high, most of all in the magnets Fe and FeSn, at 1.7 and 2.6 times the measured."}, "notes": ["BoltzTraP2 interpolated the bands from 5340 irreducible k-points. The sums over the Fermi surface are at 300 K, without spin–orbit coupling. The plasma frequency is Drude's, unscreened. All electrons are taken to have one mean free path λ, which isn't calculated. Correlations that make electrons heavier are left out."], "caution": "Some of these results are doubtful; see the notes after them.", "structure": {"cell": {"a": 6.755, "c": 16.36}, "sites": [["Tl", "3a", 0, 0, 0], ["Tl", "9b", 0.1638, 0.8362, 0.4544], ["Ca", "3a", 0, 0, 0.2421], ["Cd", "3a", 0, 0, 0.618], ["O", "3a", 0, 0, 0.379], ["O", "3a", 0, 0, 0.8643], ["O", "9b", 0.155, 0.845, 0.7078], ["O", "9b", 0.18, 0.82, 0.1969]], "relaxed_in": "r²SCAN", "starting_structure": "a calculated one from the Alexandria database"}, "values": {"plasma_frequency_eV": 0.68, "rms_fermi_velocity_1e5_m_per_s": 2.35, "resistivity_times_mean_free_path_1e-16_ohm_m2": 454, "lowest_plasma_frequency_eV": 0.66, "highest_plasma_frequency_eV": 0.72, "resistivity_times_mean_free_path_along_best_axis_1e-16_ohm_m2": 350, "resistivity_times_mean_free_path_along_worst_axis_1e-16_ohm_m2": 534}, "ground_state": {"method": "r²SCAN", "program": "dft", "energy_above_hull_meV_per_atom": 33, "magnetic_order": "none"}, "notes_on_the_results": {"notes": ["The plasma frequency is 0.66 eV in the ab plane and 0.72 along c, with a root mean square of 0.68. On their own k-mesh, these sums have 0.049 states per eV and atom at the Fermi level.", "The resistivity times λ is 534 × 10⁻¹⁶ Ω m² in the ab plane and 350 along c, with a harmonic mean of 454.", "In this method it has few carriers, whose number rests on a slight overlap of the bands, so these figures are only rough.", "The remaining notes are on the crystal's structure and ground state.", "The ground state's bands, in r²SCAN, touch or overlap only slightly, and that functional can close a real gap.", "Spin–orbit coupling takes the ground state's density of states at the Fermi level from 0.05 to 0.00 per eV per atom."]}, "run_times": {"this_property": ["r²SCAN single point with band energies, 15 runs (14 atoms, 6×6×6 k-mesh): from 17 s (bands at 44 k-points) to 1.8 min (bands at 1,335 k-points) on 16 vCPUs (Intel Xeon), summing to 13 min.", "BoltzTraP2, band interpolation and Boltzmann transport, 5 runs (14 atoms, 6 bands): from 3 s (44 irreducible k-points) to 20 s (1,834 irreducible k-points) on 4 vCPUs (Intel Xeon), summing to 37 s.", "BoltzTraP2, band interpolation and Boltzmann transport (14 atoms, 6 bands, 5,340 irreducible k-points): 2.2 min on 32 vCPUs (AMD EPYC).", "Together these used 4.8 vCPU-hours."]}}